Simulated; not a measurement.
{"formula": "Rb2GeTeO6", "space_group": "R3", "property": "band gap", "method": {"name": "HSE06, without phonons or spin–orbit coupling, but for the values that name the coupling", "program": "dft", "known_error": "In our tests on crystals other than halides to which it gave 4 to 6 eV, HSE06 missed 14 measured band gaps by 0.4 eV on average, nearly always too narrow, and 28 edges of absorption by as much, either way."}, "notes": ["HSE06's band edges were sought on its k-mesh, at points where the ground state's bands lie at or near their edges, and where its own levels pointed to a narrower gap. So a place that symmetry doesn't fix is usually taken from those bands, and is only rough.", "The change that spin–orbit coupling makes to the gap is from HSE06 made self-consistent with it.", "Coordinates of k are in the reciprocal axes of the conventional cell."], "values": {"band_gap_eV": 4.58, "gap_type": "indirect", "valence_top_at": "near k = (0.12, 0.15, 1.31)", "conduction_bottom_at": "Γ", "least_direct_gap_eV": 4.76, "least_direct_gap_at": "Γ", "band_gap_with_spin_orbit_eV": 4.58, "least_direct_gap_with_spin_orbit_eV": 4.75}, "structure": {"cell": {"a": 5.23, "c": 19.614}, "sites": [["Rb", "3a", 0, 0, 0], ["Rb", "3a", 0, 0, 0.2769], ["Ge", "3a", 0, 0, 0.4727], ["Te", "3a", 0, 0, 0.8037], ["O", "9b", 0.0011, 0.5979, 0.1943], ["O", "9b", 0.0052, 0.4056, 0.0817]], "relaxed_in": "r²SCAN", "starting_structure": "a calculated one, made by putting other elements into a structure from the Materials Project or the Crystallography Open Database and relaxing it with the learned potential PET-OMat"}, "ground_state": {"method": "r²SCAN", "program": "dft", "energy_above_hull_meV_per_atom": 29, "band_gap_eV": 3.5, "band_gap_with_spin_orbit_eV": 3.5, "magnetic_order": "none"}, "run_times": {"this_property": ["HSE06 single point with band energies, 2 runs (10 atoms): 8 s (25 k-points, bands at 1 k-point) and 12 s (36 k-points, bands at 3 k-points) on 16 vCPUs (AMD EPYC).", "HSE06+SOC single point with band energies (10 atoms, 25 k-points, bands at 1 k-point): 51 s on 16 vCPUs (AMD EPYC).", "Together these used 19 vCPU-minutes."]}}